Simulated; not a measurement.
{"series": "Films of Lu2Au2In (space group P4/mbm) with diffuse faces", "what_changes": "the face and the current's direction", "about": "These values are gathered from the members' own records, and the series may have further members that aren't given here. A pair of members is compared in the methods that have both. The methods disagree on it if two put it in opposite orders, each by more than any stated margin, and it's otherwise too close to tell if one is within that margin. Signs are counted likewise. A percentage is null where the mean size is within the margin. Agreement between methods doesn't show that they're right.", "quantities": [{"quantity": "the resistivity at 10 nm and 295 K, in µΩ cm", "methods_and_checks": ["Plane-wave PAW DFT, on perfect crystals, each at its functional's own 0 K lattice. Each film or square line is a flawless single crystal at 295 K, with the bulk's bands, and with walls that are assumed to scatter every electron diffusely. Grain boundaries, liners, surface states and confinement are left out, so the narrowest widths only show that model's limit. It's solved in the relaxation-time approximation, in which each state takes the transport time of the nearest patch of the Fermi surface in the bulk's full Boltzmann solution for scattering by phonons. A mean is over 192 evenly spread orientations, as for long grains in series. This model passed its lab check on elemental metals' films. With diffuse faces the main method differed from 16 measured rises in resistivity of thin single-crystal films, of 6 elemental metals and nearly all from one laboratory, by 39% on average (12 too low), where our limit for passing is 50%, and gave about half of the one magnet's. It differed from 12 less certain values by a factor of 1.5 on average. An earlier study of this model missed a stricter limit on more films. Lines are unchecked. No compound has a firm check. The indices count a conventional cell whose a, b and c are 7.80, 7.80 and 3.64 Å. In r²SCAN, PBEsol, RPBE and r²SCAN with spin–orbit coupling the program warned that its phonons hadn't converged with their meshes. Its lattice has imaginary harmonic phonons at 295 K in r²SCAN, PBEsol and r²SCAN with spin–orbit coupling, of up to 2.8i meV. Whether the real crystal keeps this structure wasn't calculated."], "members": [{"member": "(001), with the current along [100]", "RPBE": 62.1}, {"member": "(001), with the current at right angles to [100]", "RPBE": 62.1}, {"member": "(100), with the current along [001]", "RPBE": 24.9}, {"member": "(100), with the current at right angles to [001]", "RPBE": 65.0}, {"member": "(110), with the current along [001]", "RPBE": 24.8}, {"member": "(110), with the current at right angles to [001]", "RPBE": 68.8}, {"member": "(101), with the current along [010]", "RPBE": 63.1}, {"member": "(101), with the current at right angles to [010]", "RPBE": 62.4}, {"member": "(111), with the current along [10-1]", "RPBE": 62.1}, {"member": "(111), with the current at right angles to [10-1]", "RPBE": 63.5}]}]}